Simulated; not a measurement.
{"formula": "PbZrO3", "space_group": "R-3", "property": "quasiparticle band gap", "method": {"name": "G₀W₀ from r²SCAN, without phonons or spin–orbit coupling, but for the values that name the coupling", "program": "dft", "known_error": "In our tests on 47 oxides of early transition metals, G₀W₀ from r²SCAN was nearly always too wide: by 0.3 eV on average against ten band gaps, and by 1.2 against 37 edges of absorption. With Ti, V or Cr that is probably partly because our basis is incomplete."}, "notes": ["For the gap with spin–orbit coupling, each band edge is moved as the coupling moves it in r²SCAN.", "Excitons absorb light below this gap: by some tens of meV in a covalent semiconductor, by up to several tenths of an eV in an oxide, and by 1 to 4 eV where molecular ions or separate groups, such as NO₂⁻ or VO₄³⁻, hold them.", "The DFT code gives the quasiparticle levels, and our own scripts extrapolate them in plane waves and k-points and interpolate them onto a denser mesh of k-points.", "Coordinates of k are in the reciprocal axes of the conventional cell."], "caution": "The crystal's structure or ground state is in some doubt; see the notes after the results.", "structure": {"cell": {"a": 5.561, "c": 18.403}, "sites": [["Pb", "6c", 0, 0, 0.1203], ["Zr", "6c", 0, 0, 0.3367], ["O", "18f", 0.0042, 0.3652, 0.939]], "relaxed_in": "r²SCAN+rVV10", "starting_structure": "a calculated one from the Alexandria database"}, "values": {"band_gap_eV": 4.43, "gap_type": "indirect", "valence_top_at": "Γ", "conduction_bottom_at": "near k = (0.56, −0.25, 0.17)", "least_direct_gap_eV": 5.08, "least_direct_gap_at": "near k = (0.17, −0.12, 1.47)", "numerical_error_eV": 0.11, "quasiparticle_weight_at_valence_top": 0.78, "quasiparticle_weight_at_conduction_bottom": 0.82, "gap_between_the_same_states_in_r²SCAN_eV": 3.29, "gap_between_the_same_states_with_bare_exchange_eV": 10.2, "band_gap_with_spin_orbit_eV": 4.19, "conduction_bottom_with_spin_orbit_at": "near k = (0.56, −0.27, 0.27)", "least_direct_gap_with_spin_orbit_eV": 4.62}, "ground_state": {"method": "r²SCAN+rVV10", "program": "dft", "energy_above_hull_meV_per_atom": 89, "band_gap_eV": 3.24, "band_gap_with_spin_orbit_eV": 3.0, "magnetic_order": "none"}, "notes_on_the_results": {"notes": ["G₀W₀ starts from r²SCAN without rVV10, whose gap on this structure is 3.29 eV.", "On 32 k-points, with the screening and the empty bands cut off at 100 eV, G₀W₀'s gap is an unconverged 4.01 eV. Extrapolating the mesh, from 16 and 32 points, changes that by −0.01 eV. Extrapolating the basis, by runs with harder PAW files and cutoffs of up to 260 eV on a coarser mesh, and by a remainder that is fitted to higher cutoffs in small cells, changes it by +0.43 eV. An edge lies between the mesh's points, where the correction is interpolated. The numerical error is about ±0.11 eV, mostly from the basis.", "The remaining notes are on the crystal's structure and ground state.", "Another structure of this formula, a measured one (COD 2003071) in space group Pbam, lies 63 meV per atom below the crystal."]}, "run_times": {"this_property": ["G₀W₀@r²SCAN quasiparticle energies with their ground state, 5 runs (10 atoms): from 17 s (16 k-points, 417 bands, 100 eV screening cutoff) to 57 s (32 k-points, 417 bands, 100 eV screening cutoff) on 4 vCPUs (Intel Xeon), summing to 2.5 min.", "G₀W₀@r²SCAN quasiparticle energies with their ground state (10 atoms, 4 k-points, 1,616 bands, 260 eV screening cutoff): 17 s on 16 vCPUs (Intel Xeon).", "r²SCAN+rVV10 single point with band energies, 2 runs (10 atoms, 4×4×4 k-mesh): 7 s (bands at 2 k-points) and 7 s (bands at 3 k-points) on 4 vCPUs (Intel Xeon).", "r²SCAN single point, 2 runs (10 atoms): 7 s (4×4×4 k-mesh) and 10 s (245 k-points) on 4 vCPUs (AMD EPYC).", "r²SCAN single point with band energies, 3 runs (10 atoms, 4×4×4 k-mesh): from 10 s (bands at 62 k-points) to 15 s (bands at 69 k-points) on 4 vCPUs (AMD EPYC), summing to 36 s.", "r²SCAN+SOC single point with band energies (10 atoms, 4×4×4 k-mesh, with a search for the band edges over many further k-points): 13 s on 16 vCPUs (Intel Xeon).", "r²SCAN single point with band energies (10 atoms, 4×4×4 k-mesh, bands at 3 k-points): 8 s on 4 vCPUs (Intel Xeon).", "Together these used 23 vCPU-minutes."]}}